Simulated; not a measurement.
{"formula": "CaAuBr4", "space_group": "P2_1/c", "property": "effective masses", "method": {"name": "r²SCAN+rVV10 without spin–orbit coupling or phonons, as the bare bands' conductivity masses, averaged over each edge's carriers at 300 K", "program": "The DFT code and BoltzTraP2 26.3.1"}, "notes": ["The layers lie in the ab plane.", "A carrier's mass is the harmonic mean over directions.", "The distance to the next band is the least at one k-point, among the states within 0.1 eV of the edge.", "The moments are held in their order, which a real crystal may have lost at 300 K. Another order, even of nearly the same energy, can halve or double a heavy mass.", "The remaining notes are on the crystal's structure and ground state.", "Without a U, the gap in r²SCAN+rVV10 of a compound with moments on an open d shell can be several times too narrow.", "r²SCAN+rVV10 can choose the wrong magnetic order, or give one to a crystal that really has none."], "caution": "Some of these results are doubtful; see the notes after them.", "structure": {"cell": {"a": 6.823, "b": 4.224, "c": 14.016, "beta": 117.63}, "sites": [["Ca", "2a", 0, 0, 0], ["Au", "2d", 0.5, 0, 0.5], ["Br", "4e", 0.2065, 0.1284, 0.8657], ["Br", "4e", 0.3051, 0.4995, 0.1247]], "relaxed_in": "r²SCAN+rVV10", "starting_structure": "a calculated one from the Alexandria database"}, "values": {"electron_mass_mₑ": 9.1, "electron_masses_by_direction_mₑ": {"at 30° from [101]": 4.4, "along b": 17, "at 12° from [10−1]": 22}, "electron_mass_within_layers_mₑ": 13, "electron_density_of_states_mass_mₑ": 10, "effective_density_of_conduction_states_at_300_K_per_cm3": 8.3e+20, "distance_to_the_next_conduction_band_of_its_spin_eV": 0.0, "hole_mass_mₑ": 4.2, "hole_masses_by_direction_mₑ": {"at 25° from the normal to the bc plane": 2.6, "at 6° from [10−1]": 3.6, "along b": 20}, "hole_mass_within_layers_mₑ": 5.5, "hole_density_of_states_mass_mₑ": 5.7, "effective_density_of_valence_states_at_300_K_per_cm3": 3.5e+20, "distance_to_the_next_valence_band_of_its_spin_eV": 0.0}, "ground_state": {"method": "r²SCAN+rVV10", "program": "dft", "energy_above_hull_meV_per_atom": 53, "magnetic_order": "antiferromagnetic"}, "notes_on_the_results": {"notes": ["The gap of these bands, 0.53 eV, is well under HSE06's, 1.28, so their edges may be other states than the real ones, or have other shapes.", "The magnetic cell is twice as large as the crystal's primitive cell. That folds the bands, so the next band can be the same one, brought from another wavevector."], "on_the_method": {"known_error": "We have no test on magnets or on bands as narrow as its electrons' and holes', whose masses depend strongly on the functional, and whose real carriers often hop as small polarons."}}, "run_times": {"this_property": ["r²SCAN+rVV10 single point with band energies, 6 runs (24 atoms, 56 k-points, spin-polarised): from 21 s (bands at 28 k-points) to 7.9 min (bands at 320 k-points) on 16 vCPUs, summing to 13 min.", "BoltzTraP2, band interpolation and Boltzmann transport (24 atoms, 8 bands, 369 irreducible k-points): 3 s on 4 vCPUs (AMD EPYC).", "Together these used 3.5 vCPU-hours."]}}